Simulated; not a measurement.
{"formula": "Mg2Au9Zn", "space_group": "P4/mmm", "property": "electric field gradients and quadrupole couplings", "method": {"name": "r²SCAN", "program": "dft", "known_error": "These runs use's own PAW data, which differ from the ground state's."}, "notes": ["The gradients are for atoms at rest. Vzz is the tensor's principal value of largest size. A coupling is the size of eQVzz/h, for the isotope's tabulated quadrupole moment Q (Stone, IAEA, INDC(NDS)-0833, 2021). A site's number counts its element's sites in the structure's order.", "Spin–orbit coupling is left out, which can move the gradients at and beside Au. In our tests it moved some heavy elements' by next to nothing, and Bi's in Bi₂Se₃ by over half."], "caution": "Some of these results are doubtful; see the notes after them.", "structure": {"cell": {"a": 4.092, "c": 12.254}, "sites": [["Mg", "2g", 0, 0, 0.3317], ["Au", "1c", 0.5, 0.5, 0], ["Au", "2e", 0, 0.5, 0.5], ["Au", "2h", 0.5, 0.5, 0.3317], ["Au", "4i", 0, 0.5, 0.1641], ["Zn", "1a", 0, 0, 0]], "relaxed_in": "r²SCAN", "starting_structure": "a calculated one from the Alexandria database"}, "values": {"sites": {"Mg": {"Vzz_1e21_V_per_m2": 0.03}, "Au1": {"Vzz_1e21_V_per_m2": -8.28, "asymmetry": 0.0, "Vzz_axis": "along c", "isotope": "197Au", "quadrupole_coupling_size_MHz": 110, "highest_NQR_line_MHz": 54.8}, "Au2": {"Vzz_1e21_V_per_m2": -8.28, "asymmetry": 0.02, "Vzz_axis": "at right angles to c", "isotope": "197Au", "quadrupole_coupling_size_MHz": 110, "highest_NQR_line_MHz": 54.8}, "Au3": {"Vzz_1e21_V_per_m2": -8.76, "asymmetry": 0.0, "Vzz_axis": "along c", "isotope": "197Au", "quadrupole_coupling_size_MHz": 116, "highest_NQR_line_MHz": 58.0}, "Au4": {"Vzz_1e21_V_per_m2": -8.58, "asymmetry": 0.03, "Vzz_axis": "at right angles to c", "isotope": "197Au", "quadrupole_coupling_size_MHz": 114, "highest_NQR_line_MHz": 56.8}, "Zn": {"Vzz_1e21_V_per_m2": -0.15, "asymmetry": 0.0, "isotope": "67Zn", "quadrupole_coupling_size_MHz": 0.449, "highest_NQR_line_MHz": 0.135}}}, "ground_state": {"method": "r²SCAN", "program": "dft", "energy_above_hull_meV_per_atom": 23, "magnetic_order": "none"}, "notes_on_the_results": {"notes": ["At Au2, a coarser mesh of k-points changes the gradient by 6%.", "By Löwdin's projections in the DFT code, Au2's d orbitals hold 9.79 electrons, and dxy + dx²−y² − (dxz + dyz)/2 − dz² is +0.02, with z along the axis of Vzz; Au3's d orbitals hold 9.79 electrons, and dxy + dx²−y² − (dxz + dyz)/2 − dz² is +0.02, with z along the axis of Vzz; Au4's d orbitals hold 9.78 electrons, and dxy + dx²−y² − (dxz + dyz)/2 − dz² is +0.02, with z along the axis of Vzz. These counts move charge from anions to cations, so they compare only between sites with like neighbours, and to about 0.03 electron. A positive imbalance makes Vzz more positive, but uneven p orbitals, which aren't counted, often outweigh it.", "The gradient at Au1, Au2, Au3 and Au4 is less sure than the known error says. Those of linear gold(I) were 11 to 38% too small, and those of square-planar gold(III) up to 1.9 mm/s off, most of all where the measured one is near zero.", "At Mg and Zn, a coarser mesh of k-points may change the gradient by up to a quarter, or by 0.04 × 10²¹ V/m² where it is small.", "At Mg the asymmetry comes out as 0.00, and 25Mg's coupling and highest NQR line as 0.124 and 0.037 MHz. Only Vzz is given as a value, and it shows only that the gradient is near zero, since in a metal so small a one may be mostly the k-mesh's noise."]}, "run_times": {"this_property": ["r²SCAN single point with electric field gradients (12 atoms, 968 k-points): 90 s on 4 vCPUs (Intel Xeon).", "r²SCAN single point with electric field gradients on a coarser k-mesh as a check (12 atoms, 432 k-points): 44 s on 4 vCPUs (Intel Xeon).", "r²SCAN single point (12 atoms, 432 k-points): 24 s on 4 vCPUs (AMD EPYC).", "Together these used 11 vCPU-minutes."]}}